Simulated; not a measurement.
{"formula": "AgCoScF6", "space_group": "P-31c", "property": "orbital make-up of the electronic states", "method": {"name": "r²SCAN+U (U = 2.3 eV on Co), with Löwdin's projections of the states", "program": "our DFT code", "known_error": "In our tests on eleven compounds of Cr to Ni, VASP's U, which acts on other orbitals than our DFT code's, gave the d states 1 to 9 points more of the valence edge, in one made the lowest empty state another band's, and moved the d states' centre up by up to 0.4 eV and the anion's p down by up to 0.6 in the five where those were compared, while another choice of orbitals often changes a share by 10 to 60% of itself."}, "notes": ["Our DFT code projects the states on free atoms' orbitals, made orthogonal by Löwdin's method, and our own script averages over energy, so counts and shares are approximate.", "A shell's centre is the mean energy of the middle 80% of its filled states, over all its element's atoms, and its marks are the means around their 10% and 90% points. Its count includes its share of the bonds, so a formally empty shell has one too.", "What a shell has below the lowest energy that is counted, as in the 2s bands of N, O and F, is left out, so its count can be short.", "Energies are from the valence-band top, and states are counted down to −12 eV. A shell may have gaps between its marks, so its centre is a mean and needn't be a level. Weight in a distant band can pull a mark far out, and the centre too.", "The U lowers the filled states of the shell that it acts on and raises the empty ones, so these figures depend on its size.", "The shares of the highest filled and the lowest empty state are means over any states that are degenerate with them. Those within 0.3 eV can differ, since a flatter band nearby can outweigh that state.", "The rest of the states lies in shells that aren't named, such as most elements' outer s, or in no orbital, as between the atoms. At the lowest empty state it is so large that the named shells are a poor description. Most metals' empty p shells aren't projected on, so their neighbours' counts and shares take in part of that weight.", "The d shell of Sc is wide enough to take in part of the neighbours' states, so its weight in the filled states can be too high.", "The remaining notes are on the crystal's structure and ground state.", "In our tests on five chlorides and bromides, the gap in r²SCAN with a U was up to 1.5 eV too narrow. We have tested no fluoride, whose gap may be several eV too narrow.", "r²SCAN+U can choose the wrong magnetic order, or give one to a crystal that really has none."], "caution": "The crystal's structure or ground state is in some doubt; see the notes after the results.", "values": {"filled_shells": {"Ag 4d": {"electrons_per_atom": 10.0, "centre_eV": -0.64, "lower_mark_eV": -1.8, "upper_mark_eV": -0.1}, "Co 3d": {"electrons_per_atom": 7.1, "centre_eV": -2.7, "lower_mark_eV": -5.8, "upper_mark_eV": -0.7}, "Sc 3d": {"electrons_per_atom": 1.0, "centre_eV": -5.0, "lower_mark_eV": -5.9, "upper_mark_eV": -3.2}, "F 2p": {"electrons_per_atom": 5.7, "centre_eV": -4.38, "lower_mark_eV": -5.7, "upper_mark_eV": -3.0}}, "shares_within_0.3_eV_of_the_valence_band_top_percent": {"Ag 4d": 81, "F 2p": 13, "Co 3d": 5, "Sc 3d": 1, "the rest": 1}, "shares_within_0.3_eV_of_the_conduction_band_bottom_percent": {"Co 3d": 92, "F 2p": 3, "Sc 3d": 2, "the rest": 4}, "shares_of_the_highest_filled_state_percent": {"Ag 4d": 69, "F 2p": 17, "Co 3d": 13, "the rest": 1}, "shares_of_the_lowest_empty_state_percent": {"F 2p": 1, "Sc 3d": 1, "the rest": 98}, "other_spins_edge_below_the_valence_band_top_eV": 0.06, "other_spins_edge_above_the_conduction_band_bottom_eV": 0.12, "top_and_bottom_have_opposite_spins": true}, "structure": {"cell": {"a": 5.462, "c": 10.009}, "sites": [["Ag", "2b", 0, 0, 0], ["Co", "2c", "1/3", "2/3", 0.25], ["Sc", "2d", "2/3", "1/3", 0.25], ["F", "12i", 0.0033, 0.3685, 0.6434]], "relaxed_in": "r²SCAN+U (U = 2.3 eV on Co)", "starting_structure": "a calculated one from the Alexandria database"}, "ground_state": {"method": "r²SCAN+U", "program": "our DFT code", "energy_above_hull_meV_per_atom": 54, "magnetic_order": "ferromagnetic", "kind_of_order_is_decided_in_this_method": false}, "notes_on_the_results": {"notes": ["The remaining notes are on the crystal's structure and ground state.", "The magnetic order is undecided, since the lowest states are too close to rank with confidence.", "The gap depends on the order: in r²SCAN+U and on the same k-points, another state, with opposed spins and no net moment, has a gap that is 0.09 eV wider.", "The electrons with a U may settle in several states, and this is the lowest that a search found in this cell."]}, "run_times": {"this_property": ["Our DFT code, r²SCAN+U single point with density of states (18 atoms, 108 k-points, 864-point k-mesh for the density of states, spin-polarised): 72 s on 16 vCPUs (Intel Xeon)."]}}